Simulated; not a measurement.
{"formula": "K2Mg(SeO4)2·6H2O", "space_group": "P2_1/c", "property": "effective masses", "method": {"name": "r²SCAN without spin–orbit coupling or phonons, as the bare bands' conductivity masses, averaged over each edge's carriers at 300 K", "program": "The DFT code and BoltzTraP2 26.3.1", "known_error": "We have no test on bands as narrow as its holes', whose masses depend strongly on the functional, and whose real carriers often hop as small polarons, while in our tests the electrons' masses of 12 semiconductors were 8% off HSE06's."}, "notes": ["A carrier's mass is the harmonic mean over directions.", "The distance to the next band is the least at one k-point, among the states within 0.1 eV of the edge.", "A density-of-states mass gives the effective density of states at 300 K, and can lie under the conductivity mass where a band isn't parabolic.", "Values are capped at 50 mₑ. A heavier mass is only rough, and the interpolation's noise can make it far too light.", "Coordinates of k are in the reciprocal axes of the conventional cell.", "The remaining notes are on the crystal's structure and ground state.", "The gap in r²SCAN is typically 20 to 30% too narrow, by our tests."], "structure": {"cell": {"a": 6.249, "b": 12.328, "c": 9.193, "beta": 103.82}, "sites": [["K", "4e", 0.3368, 0.1624, 0.6365], ["Mg", "2a", 0, 0, 0], ["H", "4e", 0.0028, 0.1883, 0.8597], ["H", "4e", 0.0739, 0.5991, 0.7629], ["H", "4e", 0.097, 0.1225, 0.2488], ["H", "4e", 0.3185, 0.0821, 0.2144], ["H", "4e", 0.3381, 0.5576, 0.3962], ["H", "4e", 0.3399, 0.6401, 0.5269], ["Se", "4e", 0.2788, 0.6339, 0.087], ["O", "4e", 0.035, 0.6747, 0.107], ["O", "4e", 0.0305, 0.1129, 0.8344], ["O", "4e", 0.1683, 0.1065, 0.1673], ["O", "4e", 0.254, 0.5712, 0.9265], ["O", "4e", 0.2899, 0.5675, 0.4894], ["O", "4e", 0.3927, 0.55, 0.2234], ["O", "4e", 0.4457, 0.7387, 0.0951]], "relaxed_in": "r²SCAN", "starting_structure": "a calculated one from the Materials Project"}, "values": {"electron_mass_mₑ": 0.65, "electron_masses_by_direction_mₑ": {"along a": 0.61, "normal to the ab plane": 0.66, "along b": 0.67}, "electron_density_of_states_mass_mₑ": 0.63, "effective_density_of_conduction_states_at_300_K_per_cm3": 1.3e+19, "conduction_bottom_at": "Γ", "distance_to_the_next_conduction_band_eV": 0.55, "hole_mass_mₑ": "over 50", "hole_masses_by_direction_mₑ": {"along a": "over 50", "along b": "over 50", "normal to the ab plane": "over 50"}, "hole_density_of_states_mass_mₑ": 39, "effective_density_of_valence_states_at_300_K_per_cm3": 6.2e+21, "valence_top_at": "near k = (0.36, 0.22, −0.28)", "distance_to_the_next_valence_band_eV": 0.0}, "ground_state": {"method": "r²SCAN", "program": "dft", "energy_above_hull_meV_per_atom": 0, "magnetic_order": "none"}, "notes_on_the_results": {"notes": ["The valence band comes within 0.02 eV of its top at Γ too.", "Holes, whose edge lies at a point near k = (0.36, 0.22, −0.28): 76 mₑ along a, 120 along b and 200 normal to the ab plane, with a harmonic mean of 110. Their band comes within 0.02 eV of that edge at Γ, where the gap counts as direct. Their density-of-states mass, with all bands and valleys, is 39.3 mₑ. At the edge's own wavevector, the next band lies 0.01 eV lower. Among the states within 0.1 eV of the edge, that vertical distance falls to zero.", "The interpolation failed our checks on a uniform k-mesh of 90 points, so these masses are from one of 210, with any finer points near the band edges."]}, "run_times": {"this_property": ["r²SCAN single point with band energies, 14 runs (62 atoms, 12 k-points): from 8 s (bands at 1 k-point) to 85 s (bands at 490 k-points) on 16 vCPUs (AMD EPYC), summing to 11 min.", "BoltzTraP2, band interpolation and Boltzmann transport (62 atoms, 16 bands, 354 irreducible k-points): 17 s on 4 vCPUs (AMD EPYC).", "BoltzTraP2, band interpolation and Boltzmann transport (62 atoms, 16 bands, 1,064 irreducible k-points): 40 s on 32 vCPUs (AMD EPYC).", "Together these used 3.2 vCPU-hours."]}}